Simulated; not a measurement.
{"formula": "CuPuSnS3", "space_group": "P2_1/m", "property": "refractive index and optical absorption", "method": {"name": "r²SCAN by independent particles, moved to HSE06's gap, without excitons, local fields, phonons or spin–orbit coupling", "program": "dft", "known_error": "We have no test on magnets, and in our tests on 54 other crystals with direct gaps over 1.2 eV, it missed the refractive index measured below the gap by 3% on average."}, "notes": ["Spin–orbit coupling, which is left out, splits a partly filled f shell, and may change the gap and this spectrum markedly.", "The onsets share the error of HSE06's gap. We have no test on such magnets, and in our tests on four magnetic dioxides of actinides HSE06 missed the measured gap by 0.3 eV on average.", "Coordinates of k are in the reciprocal axes of the conventional cell.", "The remaining notes are on the crystal's structure and ground state.", "A partly filled 5f shell has several states in r²SCAN, and a calculation can end in one that is up to 0.1 eV per atom above the lowest, with another gap and another ranking of the magnetic orders. An order of the 5f electrons can distort a crystal far more here than it really does: in our tests it strained a cubic one by 3.5%.", "r²SCAN puts the filled 5f levels of plutonium too high and the empty ones too low, so the real gap may be much wider than r²SCAN's.", "With spin–orbit coupling a gap in r²SCAN is usually too narrow, so it needn't be nearer the real one than the gap without.", "r²SCAN can choose the wrong magnetic order, or give one to a crystal that really has none."], "caution": "Some of these results are doubtful; see the notes after them.", "values": {"refractive_index_at_long_wavelengths": 2.85, "electronic_permittivity": 8.1, "refractive_index_at_589_nm": 3.31, "refractive_index_at_589_nm_by_polarisation": {"nearly perpendicular to the ab plane": 3.0, "at 6° from a": 3.45, "along b": 3.47}, "birefringence_at_long_wavelengths": 0.082, "birefringence_at_589_nm": 0.464, "abbe_number": null, "onset_of_direct_absorption_at_1_per_μm_eV": 1.79, "onset_above_band_gap_eV": 0.11, "onset_of_direct_absorption_at_10_per_μm_eV": 2.15, "direct_absorption_at_589_nm_per_μm": 8.2, "efficiency_of_an_ideal_solar_cell_0.5_μm_thick_by_direct_absorption_percent": 25.4}, "structure": {"cell": {"a": 4.087, "b": 10.574, "c": 6.688, "beta": 107.07}, "sites": [["Cu", "2e", 0.4703, 0.25, 0.9514], ["Pu", "2a", 0, 0, 0], ["Sn", "2e", 0.5942, 0.25, 0.5132], ["S", "2e", 0.0757, 0.25, 0.1482], ["S", "4f", 0.3707, 0.0755, 0.7292]], "relaxed_in": "r²SCAN", "starting_structure": "a calculated one from the Alexandria database"}, "ground_state": {"method": "r²SCAN", "program": "dft", "energy_above_hull_meV_per_atom": 40, "magnetic_order": "ferromagnetic", "kind_of_order_is_decided_in_this_method": false}, "notes_on_the_results": {"notes": ["Every transition is moved up by 1.01 eV, which makes the least direct gap 1.72 eV, as in HSE06. The band gap in HSE06 is 1.68 eV, and without phonons nothing is absorbed between the two.", "The transition across r²SCAN's least direct gap, at the zone-boundary point k = (0.5, 0, 0), is forbidden or nearly so: its Kane energy 2|p|²/m is under 0.01 eV. The first transition at that point whose mean Kane energy is 1 eV or more lies 1.88 eV higher.", "The polarisations' onsets lie close together: their spread, from where one reaches 1 per μm to where all do, is 0.07 eV.", "Up to 9 eV, the mean ε₂, smoothed by 0.1 eV, has peaks of 3.0 at 2.5 eV, 11 at 4.9 eV and 8.6 at 6.7 eV.", "Light of 589 nm lies above the direct gap, so the index there is the real part of a complex one, which we haven't tested and which can change fast with the wavelength. The mean index doesn't rise from 656 nm to 486, where it is 3.33 and 3.06, so it has no Abbe number.", "Sunlight (AM1.5G) offers 23.2 mA/cm² above the band gap of 1.68 eV, of which a film 500 nm thick on a mirror, with no reflection at its front, absorbs 20.0. With only the radiative loss of a perfect absorber with that gap, a film's efficiency would be 25.4%. That is as uncertain as the absorption near the edge.", "The shift exceeds the gap that it corrects, so the strength of the absorption near the edge is uncertain. Where that absorption is strong, the index is uncertain too, even at long wavelengths. In a magnet one shift for all transitions is crude, and those within an ion's own shell, which colour many such crystals, are missing. With Pu, spin–orbit coupling could lower the edge by anything from almost nothing to about 1.2 eV, and no value from this spectrum is corrected for that. If p, d or f levels of Pu form a band edge, spin–orbit coupling mixes them, which can brighten a weak or forbidden transition, though not one that parity forbids. r²SCAN misplaces the f levels of Pu, so the transitions from or to them are unreliable.", "The remaining notes are on the crystal's structure and ground state.", "The crystal's relaxation began in space group Cmcm with 12 atoms in the primitive cell, and didn't keep that symmetry.", "The ground state's moments on plutonium are the spins alone, without the orbital moments that spin–orbit coupling brings. The real moments on plutonium, and their order, may be quite different, or they may vanish.", "The magnetic order is undecided, since an order that lay near or below parallel spins in rougher runs has no final run on this structure."]}, "run_times": {"this_property": ["HSE06 single point with band energies, 2 runs (12 atoms, 24 k-points, bands at 7 k-points, spin-polarised): 9.8 to 13 min each on 16 vCPUs (Intel Xeon).", "PBEsol+U single point, 2 runs (12 atoms, 12 k-points, spin-polarised): 50 s to 4.6 min each on 4 vCPUs (Intel Xeon).", "PBEsol+U search for the lowest filling of the orbitals (12 atoms, 12 k-points, spin-polarised, light settings): 7.8 min on 4 vCPUs (Intel Xeon).", "r²SCAN single point with independent-particle optics, 2 runs (12 atoms, 162 k-points, spin-polarised): 2.8 min (1 k-point for the optics, 42 empty bands) and 18 min (76 empty bands, k·p interpolation between the k-points) on 16 vCPUs (Intel Xeon).", "Together these used 13 vCPU-hours."]}}